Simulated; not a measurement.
{"formula": "Mg3As2", "space_group": "Ia-3", "property": "point defect", "of": {"defect": "As vacancy", "site": ["As", "8a", 0, 0, 0]}, "method": {"name": "HSE06 supercell at one k-point, with the atoms held where r²SCAN left them after a search in PBEsol, and corrected for its size", "program": "VASP 6.6.1, with our DFT code for the band gap and the permittivities, and pydefect 0.10.1 for the correction", "known_error": "Seven anion vacancies' levels were 0.5 eV from measured ones on average."}, "notes": ["The remaining notes are on the crystal's structure and ground state.", "The gap in r²SCAN is typically 20 to 30% too narrow, by our tests."], "structure": {"cell": {"a": 12.362}, "sites": [["Mg", "48e", 0.105, 0.1357, 0.6295], ["As", "8a", 0, 0, 0], ["As", "24d", 0.2722, 0, 0.25]], "relaxed_in": "r²SCAN", "starting_structure": "a calculated one from the Materials Project"}, "values": {"host_band_gap_eV": 2.05, "stable_charges": [3, 2, 1, 0, -1], "transition_levels": [{"charges": "+3/+2", "above_valence_band_eV": 0.45, "below_conduction_band_eV": 1.6}, {"charges": "+2/+1", "above_valence_band_eV": 0.51, "below_conduction_band_eV": 1.54}, {"charges": "+1/0", "above_valence_band_eV": 1.84, "below_conduction_band_eV": 0.21}, {"charges": "0/-1", "above_valence_band_eV": 1.99, "below_conduction_band_eV": 0.06}]}, "ground_state": {"method": "r²SCAN", "program": "our DFT code", "energy_above_hull_meV_per_atom": 0, "magnetic_order": "none"}, "notes_on_the_results": {"notes": ["Charges from +3 to −1 were calculated, in a supercell of 80 atoms whose images lie 12.4 Å apart. There, at one mean-value k-point, away from Γ, VASP relaxed 14 defect structures with PBEsol, and then, with r²SCAN, the best at each charge that the defect held. A relaxation stops, often at its first step in the second functional, once it is predicted to gain under 4 meV more in the first or 8 meV in the second, and that gain is counted. One that runs out of steps may have up to 50 meV left. The size correction (after Kumagai and Oba) uses a static permittivity of 11.7. Of two sites it is on the one that is lowest at a charge of +3, by 0.13 eV in PBEsol. Its other charges were started only there, and on another site its levels may differ.", "VASP then ran HSE06 on five of the defect's structures and on the perfect cell, with the atoms held. Those are the states that were stable in r²SCAN or might become so, and the hybrid hasn't tested any other charge. The valence-band top is the perfect cell's highest level, moved by r²SCAN's step from its k-point to the true top, and the gap of 2.1 eV is HSE06's by our DFT code.", "As the Fermi level rises through the gap, the defect's charge goes from +3 to +2, then +1, then 0, then −1. (+3/+2) lies 0.45 eV above the valence-band top and 1.60 eV below the conduction-band bottom. (+2/+1) lies 0.51 eV above the valence-band top and 1.54 eV below the conduction-band bottom. (+1/0) lies 1.84 eV above the valence-band top and 0.21 eV below the conduction-band bottom. (0/−1) lies 1.99 eV above the valence-band top and 0.06 eV below the conduction-band bottom.", "Counting from the valence-band top, the study from r²SCAN's energies, in the same gap, has (+3/+2) at 0.38 eV; (+2/+1) at 0.56 eV; (+1/0) at 1.88 eV.", "At a charge of +3, its 6 nearest Mg (at first 2.66 Å away) move about 0.55 Å outwards. At a charge of +2, with one unpaired electron, its 6 nearest Mg (at first 2.66 Å away) move about 0.25 Å outwards. At a charge of +1, its 6 nearest Mg (at first 2.66 Å away) move by under 0.05 Å on average. At a charge of 0, with one unpaired electron, its 6 nearest Mg (at first 2.66 Å away) move about 0.15 Å inwards. At a charge of −1, its 6 nearest Mg (at first 2.66 Å away) move about 0.3 Å inwards.", "The charges +2 and 0 are stable by 0.07 eV at most, which is within this method's error, so they may not all be stable. The level (0/−1) lies so near the conduction-band bottom that the charge −1 may not be stable."]}, "run_times": {"this_property": ["Our DFT code, r²SCAN single point (40 atoms, 3×3×3 k-mesh): 24 s on 4 vCPUs (Intel Xeon).", "Our DFT code, HSE06 single point (40 atoms, 2×2×2 k-mesh): 64 s on 32 vCPUs (Intel Xeon).", "Our DFT code, r²SCAN single point with band energies (40 atoms, 3×3×3 k-mesh, bands at 4 k-points): 10 s on 16 vCPUs (Intel Xeon).", "Our DFT code, r²SCAN DFPT Γ-point phonons, permittivity and Born charges with their ground state (40 atoms, 3×3×3 k-mesh, further k-points of its own for the field's response): 2.6 min on 16 vCPUs (AMD EPYC).", "pydefect, finite-size charge corrections, 19 runs: 2 to 3 s each on 4 vCPUs (AMD EPYC), summing to 43 s.", "Its runs, timed or not, include those on the perfect crystal, and the semilocal search for the defect's structures."]}}